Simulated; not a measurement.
{"formula": "Sb2(SO4)3", "space_group": "P2_1/c", "property": "doping limits", "method": {"name": "r²SCAN supercells of the charged native defects, at one k-point, corrected for their size, and set against HSE06's band edges", "program": "VASP 6.6.1, with our DFT code for the band edges and the permittivity, and pydefect 0.10.1 for the correction", "known_error": "Where two crystals' limits differed by 0.75 eV or more, the one with the lower value had reached the higher measured carrier density in 26 of 26 p-type pairs, mostly against three oxides, and 36 of 47 n-type ones, and in wide gaps the limits can be too hopeful by 0.7 eV or more."}, "notes": ["The limits are from vacancies of Sb, S and O; the vacancy of a whole SO₄ ion; interstitial Sb, S and O; the antisites O on Sb, O on S, Sb on O, S on O, S on Sb and Sb on S. Of the sites of O, only three were calculated. Net charges are in brackets, with any spin. With its electrons paired, each is taken at its usual charges, or, if it has none, at growing charges of both signs, up to one that is too great for it, and beyond 4 only as far as its ions' full charges lead. Unpaired electrons are tried where one of those states has a level for them. A listed state needn't be the defect's stable one anywhere in the gap, and at a high charge may include carriers that the host traps beside it. No molecular ion was calculated as an interstitial. The supercell has 136 atoms, and its images lie 9.6 Å apart. There, at one mean-value k-point, away from Γ, VASP relaxed 185 defect structures with PBEsol, and then, with r²SCAN, each defect's best at each charge that it held. A relaxation stops, often at its first step in the second functional, once it is predicted to gain under 4 meV more in the first or 8 meV in the second, and that gain is counted. One that runs out of steps may have up to 50 meV left. The size correction (after Kumagai and Oba) uses a static permittivity of 17 to 26 by axis.", "A limit is the Fermi level at which the first of these native defects costs nothing, and says nothing of whether a dopant dissolves or is shallow.", "The remaining notes are on the crystal's structure and ground state.", "The gap in r²SCAN is typically 20 to 30% too narrow, by our tests.", "With spin–orbit coupling a gap in r²SCAN is usually too narrow, so it needn't be nearer the real one than the gap without."], "caution": "The crystal's structure or ground state is in some doubt; see the notes after the results.", "structure": {"cell": {"a": 13.169, "b": 4.822, "c": 17.804, "beta": 126.43}, "sites": [["Sb", "4e", 0.1223, 0.1969, 0.4429], ["Sb", "4e", 0.3487, 0.0552, 0.7793], ["S", "4e", 0.1625, 0.6297, 0.6091], ["S", "4e", 0.1779, 0.6759, 0.3306], ["S", "4e", 0.4419, 0.0574, 0.6123], ["O", "4e", 0.0524, 0.5058, 0.5981], ["O", "4e", 0.0948, 0.5537, 0.2387], ["O", "4e", 0.1551, 0.5606, 0.3989], ["O", "4e", 0.1361, 0.5912, 0.0705], ["O", "4e", 0.1702, 0.5248, 0.8338], ["O", "4e", 0.2072, 0.057, 0.0666], ["O", "4e", 0.2712, 0.641, 0.7112], ["O", "4e", 0.3128, 0.5882, 0.3714], ["O", "4e", 0.3184, 0.0663, 0.5193], ["O", "4e", 0.4339, 0.5474, 0.1851], ["O", "4e", 0.4701, 0.1115, 0.3938], ["O", "4e", 0.4849, 0.1422, 0.1313]], "relaxed_in": "r²SCAN", "starting_structure": "a calculated one from the Open Quantum Materials Database"}, "values": {"host_band_gap_eV": 5.58, "p_type_limit_above_valence_band_eV": null, "n_type_limit_below_conduction_band_eV": null, "growth_for_these_limits": "the best for each doping"}, "ground_state": {"method": "r²SCAN", "program": "our DFT code", "energy_above_hull_meV_per_atom": 0, "magnetic_order": "none"}, "notes_on_the_results": {"notes": ["Aligned by the mean electrostatic potential, HSE06's valence-band top lies 0.58 eV below r²SCAN's, and its conduction-band bottom 0.33 eV above r²SCAN's, whose gap is 4.67 eV with the supercell's settings. These values leave out spin–orbit coupling, which narrows the ground state's gap by 0.11 eV. HSE06 can make a gap this wide too narrow, and both limits too hopeful. In our tests the limits were up to 0.7 eV too hopeful in main-group oxides and nitrides, and the gaps fell shortest in salts, while those of titanates and a tantalate were about right. The chemical potentials are bounded by the crystal's competing phases, calculated in our DFT code with r²SCAN at 0 K, and by O₂ at 1000 K and 1 bar, with free energies from CODATA and the NIST-JANAF tables. Any lower form of its own formula is ignored.", "p-type limit: not settled, since the whole cell rearranged around interstitial Sb (5+) and one form of S on Sb (3+), which might pin first. The structures that did settle put it at 1.16 eV or more, counted from the valence-band top into the gap. With the Fermi level at that value, the O vacancy (2+) costs nothing. This is with chemical potentials, counted from the elements at 0 K, of −3.19 eV for Sb, −1.31 eV for S and −1.10 eV for O, in equilibrium with O₂ gas at 1000 K and 1 bar and solid Sb₂S₆O₂₁ from the Materials Project.", "In that growth, with the Fermi level at the valence-band top, the formation energies, in the order in which the donors would pin it, are −2.32 eV for the O vacancy (2+), −2.26 eV for the SO₄ vacancy (2+), −3.14 eV for interstitial Sb (3+), −4.26 eV for Sb on O (5+), −4.88 eV for interstitial S (6+), −2.23 eV for Sb on O (4+, spin 1/2), −1.62 eV for S on Sb (3+), −0.82 eV for Sb on O (3+), −1.08 eV for S on O (4+), −0.17 eV for interstitial Sb (2+, spin 1/2), −0.09 eV for S on O (3+, spin 1/2), 0.66 eV for S on O (2+), 1.67 eV for Sb on O (2+, spin 1/2), 4.03 eV for O on S (4+), 1.38 eV for the SO₄ vacancy (+, spin 1/2), 2.99 eV for O on Sb (2+, spin 1/2), 4.75 eV for O on S (3+, spin 1/2), 1.77 eV for S on O (+, spin 1/2), 5.78 eV for O on S (2+), 3.76 eV for O on Sb (+), 4.15 eV for Sb on O (+) and 7.35 eV for O on S (+, spin 1/2). For O on Sb (3+), a lower form of O on S (4+), a lower form of Sb on O (3+), a lower form of S on O (4+) and S on O (6+) there is only a rough estimate from PBEsol, by which each would pin the Fermi level later. Around the O vacancy (2+), one S atom nearby moves 1.1 Å away from the site, and then has 4 O at 1.43 to 1.73 Å.", "n-type limit: not settled, since a calculation gave no energy for the S vacancy (6−), the atoms didn't settle around O on Sb (5−) and the whole cell rearranged around one form of O on S (8−), which might pin first. The structures that did settle put it at 2.45 eV or more, counted from the conduction-band bottom into the gap. With the Fermi level at that value, the Sb vacancy (3−) costs nothing. This is with chemical potentials, counted from the elements at 0 K, of −1.36 eV for Sb, 0.00 eV for S and −1.73 eV for O, in equilibrium with elemental S and solid Sb₂O(SO₄)₂ from the Materials Project.", "In that growth, with the Fermi level at the conduction-band bottom, the formation energies, in the order in which the acceptors would pin it, are −7.34 eV for the Sb vacancy (3−), −4.28 eV for interstitial O (2−), −5.98 eV for Sb on S (3−), −7.77 eV for O on Sb (4−, spin 1/2), −14.98 eV for O on S (8−), −12.61 eV for O on S (7−, spin 1/2), −7.04 eV for Sb on S (4−, spin 1/2), −10.05 eV for O on S (6−), −3.11 eV for the Sb vacancy (2−, spin 1/2), −5.87 eV for S on O (4−), −2.88 eV for S on O (2−), −7.10 eV for O on S (5−, spin 1/2), −4.19 eV for S on O (3−, spin 1/2), −2.79 eV for Sb on S (2−, spin 1/2), −6.62 eV for S on O (5−, spin 1/2), −2.84 eV for O on Sb (3−), −3.75 eV for O on S (4−), −0.78 eV for Sb on S (−), −2.45 eV for Sb on O (4−, spin 1/2), −1.41 eV for Sb on O (3−), −0.86 eV for O on S (3−, spin 1/2), −0.37 eV for O on Sb (2−, spin 1/2), 0.15 eV for S on O (−, spin 1/2), 1.10 eV for Sb on O (2−, spin 1/2), 0.96 eV for interstitial O (−, spin 1/2), 3.00 eV for O on S (2−, spin 1), 2.20 eV for Sb on O (−), 3.57 eV for O on Sb (−) and 6.58 eV for O on S (−, spin 1/2). For a lower form of O on S (6−) there is only a rough estimate from PBEsol, by which it would pin the Fermi level later. Around the Sb vacancy (3−), its 4 nearest O (at first 2.02 to 2.33 Å away) move about 0.15 Å outwards.", "Interstitial Sb (4+), interstitial S (5+), S on O (8+) and S on Sb (2+) are left out, since each doesn't hold that charge here, and takes electrons from the valence band or from distant atoms. Interstitial O (3−) is left out, since it doesn't hold that charge here, and gives electrons to the conduction band or to distant atoms. Whether a defect holds a charge was tested only in PBEsol or r²SCAN, so a state that is left out might be held with the Fermi level between r²SCAN's band edge and HSE06's. One of the runs for each of O on Sb (5−), O on S (8−) and S on O (4−) gave no usable energy, so a cheaper form may have been missed. A hole or an electron in a wide orbital that is made of a band's own states is taken to move with that band's edge from r²SCAN to HSE06. The formation energies above include that change, which is 0.58 eV for interstitial O (−, spin 1/2).", "The remaining notes are on the crystal's structure and ground state.", "The ground state's band edges weren't searched for again with spin–orbit coupling, so its gap with that may be too wide."]}, "run_times": {"this_property": ["Our DFT code, r²SCAN single point (68 atoms, 12 k-points): 13 s on 16 vCPUs (AMD EPYC).", "Our DFT code, HSE06 single point with band energies (68 atoms, 8 k-points, bands at 1 k-point): 5.2 min on 32 vCPUs (AMD EPYC).", "Our DFT code, r²SCAN single point with band energies (68 atoms, 30 k-points, bands at 4 k-points): 21 s on 16 vCPUs (AMD EPYC).", "Our DFT code, r²SCAN DFPT Γ-point phonons, permittivity and Born charges with their ground state (68 atoms, 12 k-points, further k-points of its own for the field's response): 7.2 min on 16 vCPUs (AMD EPYC).", "pydefect, finite-size charge corrections, 233 runs: 2 to 4 s each on 4 vCPUs, summing to 9.3 min.", "Our DFT code, r²SCAN DFPT permittivity and Born charges with their ground state (68 atoms, 12 k-points, further k-points of its own for the field's response): 83 s on 16 vCPUs (AMD EPYC).", "Our DFT code, RPA@r²SCAN dielectric matrix at one q-point with its ground state (68 atoms, 2 k-points, 3,794 empty bands, 100 eV screening cutoff): 10 min on 16 vCPUs (AMD EPYC).", "Our DFT code, DD-RSH-CAM single point (68 atoms, 8 k-points): 4.3 min on 32 vCPUs (AMD EPYC).", "Our DFT code, DD-RSH-CAM's screened stand-in single point with band energies (68 atoms, 8 k-points, bands at 1 k-point): 6.0 min on 32 vCPUs (AMD EPYC).", "Its runs, timed or not, include those on the perfect crystal, and any on an element, but not those behind its hull of competing phases."]}}